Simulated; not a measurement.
{"formula": "UGeMoO6", "space_group": "P4_2nm", "property": "band gap", "method": {"name": "HSE06, without phonons or spin–orbit coupling", "program": "dft", "known_error": "We have no test on such magnets, and in our tests on four magnetic dioxides of actinides HSE06 missed the measured gap by 0.3 eV on average."}, "notes": ["The least direct gap is taken within one spin.", "Spin–orbit coupling, which is left out, splits a partly filled f shell, and may change this gap markedly.", "An atomic sphere holds only a third to three quarters of a 4d or 5d ion's spin.", "The remaining notes are on the crystal's structure and ground state.", "The ground state's moments on uranium are the spins alone, without the orbital moments that spin–orbit coupling brings. The real moments on uranium, and their order, may be quite different, or they may vanish.", "The gap in r²SCAN+U may be too narrow, but a U on Mo or W can also open a gap in a crystal that is really a metal.", "r²SCAN+U can choose the wrong magnetic order, or give one to a crystal that really has none."], "caution": "Some of these results are doubtful; see the notes after them.", "values": {"band_gap_eV": 1.89, "gap_type": "between opposite spins", "valence_top_at": "R", "conduction_bottom_at": "Γ", "least_direct_gap_eV": 2.24, "least_direct_gap_at": "Γ", "band_gap_with_spin_orbit_eV": null, "sizes_of_the_largest_moments_within_atomic_spheres_μB": {"Mo": 1.67, "U": 0.99}}, "structure": {"cell": {"a": 4.774, "c": 9.553}, "sites": [["U", "2a", 0, 0, 0], ["Ge", "2a", 0, 0, 0.3339], ["Mo", "2a", 0, 0, 0.6686], ["O", "4c", 0.1812, 0.1812, 0.487], ["O", "4c", 0.1876, 0.1876, 0.1849], ["O", "4c", 0.2142, 0.2142, 0.8338]], "relaxed_in": "r²SCAN+U (U = 1 eV on uranium and 2.7 eV on Mo)", "starting_structure": "a calculated one from the Alexandria database"}, "ground_state": {"method": "r²SCAN+U", "program": "dft", "energy_above_hull_meV_per_atom": 55, "band_gap_eV": 1.91, "band_gap_with_spin_orbit_eV": 1.89, "magnetic_order": "ferromagnetic"}, "notes_on_the_results": {"notes": ["The valence top is in the majority spin, and the conduction bottom in the other.", "HSE06 can hold up moments and open a false gap in a compound of a 4d or 5d metal that is really a metal, as many ruthenates and molybdates are.", "HSE06 with spin–orbit coupling isn't set up here for magnets. The change that the coupling makes in r²SCAN+U would leave a gap of 1.86 eV, but what it does to this partly filled shell there needn't hold in HSE06."]}, "run_times": {"this_property": ["HSE06 single point with band energies, 2 runs (18 atoms, 75 k-points, bands at 7 k-points, spin-polarised): 4.6 to 6.1 min each on 16 vCPUs (Intel Xeon).", "PBEsol+U single point, 2 runs (18 atoms, 18 k-points, spin-polarised): 24 to 31 s each on 4 vCPUs (Intel Xeon).", "PBEsol+U search for the lowest filling of the orbitals (18 atoms, 18 k-points, spin-polarised, light settings): 92 s on 4 vCPUs (Intel Xeon).", "Together these used 3.0 vCPU-hours."]}}